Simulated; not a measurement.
{"material": "amorphous Ge₄₉S₃₇Se₁₄", "nominal_atomic_percent": {"Ge": 49.0, "S": 37.0, "Se": 14.0}, "how_its_cells_were_made": "A learned potential (a NEP) cooled 6 melts of about 100 atoms (starting temperature 1200 K) at 0.7 K/ps, under 0.3 GPa, and another, PET-MAD, annealed them. VASP, in r²SCAN+rVV10 without spin, then relaxed each glass's atoms and volume at 0 K. The melts were cooled under a load, which was chosen to bring six trial glasses near their measured densities. So fast a quench leaves more disorder than a real glass has, and the composition may really crystallise or unmix.", "cell": "Number 1 of 6. One cell's values scatter about the glass's.", "atoms_in_the_cell": {"Ge": 49, "S": 37, "Se": 14}, "structure": {"method": "A learned potential's quench, last relaxed in r²SCAN+rVV10 by our DFT code.", "cubic_cell_side_angstrom": 13.554, "positions_angstrom": {"Ge": [[3.87, 8.7, 0.11], [5.23, 7.88, 6.84], [6.55, 7.48, 9.98], [3.56, 12.7, 2.13], [4.56, 3.76, 7.52], [1.13, 3.21, 7.13], [4.49, 10.68, 3.51], [1.04, 10.91, 0.3], [12.75, 10.56, 10.78], [0.46, 7.67, 12.29], [2.19, 6.67, 6.86], [0.58, 3.72, 13.35], [10.59, 7.0, 3.98], [7.71, 4.76, 2.7], [5.73, 11.89, 7.32], [3.04, 2.51, 2.53], [3.59, 8.52, 2.55], [4.69, 5.81, 10.6], [7.27, 8.75, 1.54], [5.94, 2.32, 10.73], [9.3, 1.1, 11.06], [2.0, 13.52, 8.05], [10.04, 12.64, 12.37], [9.03, 11.61, 3.85], [10.85, 3.44, 0.72], [9.72, 1.68, 5.97], [8.83, 13.37, 0.95], [2.54, 12.9, 11.64], [1.2, 10.18, 7.42], [4.55, 6.17, 2.86], [10.92, 3.38, 4.62], [13.2, 6.61, 9.1], [11.87, 2.31, 8.71], [13.23, 0.67, 1.89], [13.04, 8.88, 0.73], [8.03, 1.73, 2.37], [4.33, 3.93, 13.3], [8.04, 0.65, 8.94], [0.05, 3.62, 4.24], [8.15, 10.58, 9.92], [9.88, 8.79, 10.17], [0.14, 8.57, 4.27], [10.77, 7.07, 1.38], [12.14, 9.95, 7.37], [8.33, 0.3, 4.47], [5.0, 1.7, 5.23], [10.6, 10.28, 5.31], [2.82, 6.97, 12.15], [6.87, 10.84, 2.7]], "S": [[6.05, 8.7, 13.19], [1.94, 9.1, 5.43], [10.34, 2.25, 2.67], [9.37, 8.82, 0.93], [6.17, 4.04, 9.34], [7.99, 11.68, 11.79], [1.17, 12.18, 2.2], [5.91, 0.39, 9.64], [12.31, 10.21, 3.77], [11.14, 9.54, 11.92], [12.62, 6.82, 5.12], [11.89, 11.57, 9.02], [13.47, 1.31, 4.06], [10.75, 2.82, 10.51], [6.1, 9.73, 9.79], [6.23, 13.25, 5.34], [2.44, 4.19, 3.72], [10.32, 12.07, 2.11], [2.51, 5.22, 0.25], [3.22, 0.73, 3.9], [2.78, 12.01, 9.5], [5.85, 5.32, 12.66], [3.62, 1.47, 7.28], [0.85, 9.1, 10.51], [1.21, 8.02, 2.32], [11.25, 0.68, 7.34], [1.69, 1.82, 0.87], [3.55, 8.03, 8.27], [2.55, 4.64, 8.41], [7.67, 2.33, 12.13], [9.35, 8.42, 5.18], [6.82, 7.09, 3.04], [9.28, 5.28, 0.98], [11.16, 8.04, 8.42], [6.69, 12.41, 1.12], [3.25, 10.97, 13.07], [5.02, 2.76, 1.51]], "Se": [[3.73, 2.41, 11.59], [8.3, 11.98, 7.86], [4.37, 6.14, 5.45], [9.17, 5.14, 4.78], [7.24, 7.04, 7.7], [8.03, 2.5, 7.42], [12.37, 4.43, 7.7], [8.67, 7.01, 11.07], [1.17, 12.36, 6.22], [12.57, 5.97, 11.36], [13.54, 12.42, 12.14], [12.87, 4.51, 1.83], [0.7, 1.7, 9.26], [5.8, 9.89, 5.65]]}}, "density": {"method": "The volume that VASP's r²SCAN+rVV10 gave after the learned potential's quench.", "known_error": "It was about 4% under the measured density in 32 chalcogenide glasses and films.", "g_per_cm3": 3.9}, "thermal_conductivity": {"method": "Calculated by the harmonic theory of Allen and Feldman, in r²SCAN+rVV10 without spin, by our plane-wave PAW DFT code. That relaxed the cell's atoms again at its volume, to 0.003 eV/Å, and found its force constants by perturbation theory, at 300 eV and Γ. They were interpolated to 4×4×4 wavevectors, with the long-ranged forces of the Born charges. A mode's diffusivity sums its couplings to the others by the heat flux, and we gave that sum's delta function a Gaussian's standard deviation of 0.52 meV, which is four spacings of the lower half of the modes. The modes have Bose–Einstein statistics, and the structure is frozen at every temperature. Anharmonicity, the long free paths of sound waves, any electrons' heat and a film's interfaces are left out.", "known_error": "It usually reads low, and it failed its check on changes. For about 35 chalcogenide glasses and films at room temperature, it gave a median of about 0.75 of the measured value, and 0.6 to 1.15 for eight in ten. Most bulk selenides read about 0.7, as did Ge₂Sb₂Te₅, the best-measured film, while one laboratory's films and two Te-rich glasses mostly read high. It followed the changes among bulk Ge–Ga–Se glasses, but among like tellurides it did worse than assuming none. Other temperatures are unchecked, and many such glasses soften or crystallise below 600 K.", "at_300_k_w_per_m_k": 0.24, "along_x_y_and_z_at_300_k_w_per_m_k": [0.251, 0.251, 0.217], "by_temperature_w_per_m_k": {"100 K": 0.203, "150 K": 0.223, "200 K": 0.232, "250 K": 0.237, "300 K": 0.24, "400 K": 0.242, "500 K": 0.244, "600 K": 0.245}}, "dielectric_response": {"method": "Perturbation theory in r²SCAN+rVV10 by our DFT code, on one shifted k-point, with the ions' part from the harmonic modes at Γ. One soft mode can dominate that part in a cell.", "known_error": "These weren't checked against measurements, and defect levels in a quenched cell's gap can inflate them. In 99 chalcogenide cells the electronic constant was a median 6% above that of a method in VASP, and the static one 9%. In this cell, the program warned that the k-points may be too few for this response.", "electronic_dielectric_constant": 10.1, "static_dielectric_constant": 18.3, "mean_born_charges_e": {"Ge": 2.04, "S": -2.03, "Se": -1.75}}, "run_times": ["r²SCAN+rVV10 relaxation, perturbation theory with a field and Allen–Feldman sums in our DFT code (100 atoms): 626 s on 16 vCPUs (AMD EPYC)."]}